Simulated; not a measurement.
{"formula": "CaSn", "space_group": "Cmcm", "property": "Mössbauer parameters", "of": {"nucleus": "119Sn"}, "method": {"name": "r²SCAN", "program": "dft", "known_error": "In our tests its isomer shifts missed 27 measured ones by 0.12 mm/s on average, and its splittings were typically a quarter off, and too large for tin(II)."}, "notes": ["The parameters are for atoms at rest. The splitting has the sign of eQVzz, for the excited nucleus's tabulated quadrupole moment Q of −132 mb (Stone, IAEA, INDC(NDS)-0833, 2021).", "The isomer shift is against CaSnO₃ or SnO₂, from the density at the nucleus by a straight line that is fitted to measured shifts. How well it ranks similar crystals hasn't been tested.", "Spin–orbit coupling is left out, which can move the gradients at and beside Sn. In our tests it moved some heavy elements' by next to nothing, and Bi's in Bi₂Se₃ by over half."], "structure": {"cell": {"a": 4.818, "b": 11.521, "c": 4.37}, "sites": [["Ca", "4c", 0, 0.1335, 0.25], ["Sn", "4c", 0, 0.4155, 0.25]], "relaxed_in": "r²SCAN", "starting_structure": "a calculated one from the Materials Project"}, "values": {"sites": {"Sn": {"isomer_shift_mm_per_s": 1.97, "quadrupole_splitting_mm_per_s": 1.52, "Vzz_1e21_V_per_m2": -17.9, "asymmetry": 0.42, "Vzz_axis": "along a"}}}, "ground_state": {"method": "r²SCAN", "program": "dft", "energy_above_hull_meV_per_atom": 0, "magnetic_order": "none"}, "notes_on_the_results": {"notes": ["By Löwdin's projections, Sn's valence shell holds 1.43 s and 3.18 p electrons, of which the p orbital along the axis of Vzz holds 1.28 electrons, and the two across it 0.95 each on average. These counts move charge from anions to cations, so they compare only between sites with like neighbours, and to about 0.03 electron. They can explain a change of tens of percent in a gradient, but no smaller one. In a few test crystals an s electron was worth about +3.6 mm/s of shift, and a p electron −0.4."]}, "run_times": {"this_property": ["r²SCAN single point with electric field gradients, 2 runs (4 atoms): 5 s (3,234 k-points) and 10 s (8,640 k-points) on 16 vCPUs (AMD EPYC).", "r²SCAN single point (4 atoms, 1,760 k-points): 12 s on 4 vCPUs (AMD EPYC).", "Together these used 4.8 vCPU-minutes."]}}